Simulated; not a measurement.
{"formula": "C7H10CoN2O11", "space_group": "P-1", "property": "orbital make-up of the electronic states", "method": {"name": "r²SCAN+U+rVV10 (U = 2.3 eV on Co), with Löwdin's projections of the states", "program": "our DFT code", "known_error": "In our tests on eleven compounds of Cr to Ni, VASP's U, which acts on other orbitals than our DFT code's, gave the d states 1 to 9 points more of the valence edge, in one made the lowest empty state another band's, and moved the d states' centre up by up to 0.4 eV and the anion's p down by up to 0.6 in the five where those were compared, while another choice of orbitals often changes a share by 10 to 60% of itself."}, "notes": ["Our DFT code projects the states on free atoms' orbitals, made orthogonal by Löwdin's method, and our own script averages over energy, so counts and shares are approximate.", "A shell's centre is the mean energy of the middle 80% of its filled states, over all its element's atoms, and its marks are the means around their 10% and 90% points. Its count includes its share of the bonds, so a formally empty shell has one too.", "What a shell has below the lowest energy that is counted, as in the 2s bands of N, O and F, is left out, so its count can be short.", "Energies are from the valence-band top, and states are counted down to −12 eV. A shell may have gaps between its marks, so its centre is a mean and needn't be a level. Weight in a distant band can pull a mark far out, and the centre too.", "The U lowers the filled states of the shell that it acts on and raises the empty ones, so these figures depend on its size.", "The shares of the highest filled and the lowest empty state are means over any states that are degenerate with them. Those within 0.3 eV can differ, since a flatter band nearby can outweigh that state.", "The rest of the states lies in shells that aren't named, such as most elements' outer s, or in no orbital, as between the atoms. Most metals' empty p shells aren't projected on, so their neighbours' counts and shares take in part of that weight.", "The remaining notes are on the crystal's structure and ground state.", "In our tests on oxides, the gap in r²SCAN with a U missed measured ones by 0.5 eV on average, and was about as often too wide as too narrow.", "r²SCAN+U+rVV10 can choose the wrong magnetic order, or give one to a crystal that really has none."], "caution": "The crystal's structure or ground state is in some doubt; see the notes after the results.", "structure": {"cell": {"a": 6.603, "b": 7.619, "c": 11.274, "alpha": 93.2, "beta": 96.71, "gamma": 93.8}, "sites": [["N", "2i", 0.1322, 0.6916, 0.3446], ["N", "2i", 0.3348, 0.231, 0.5891], ["H", "2i", 0.1121, 0.4153, 0.9524], ["H", "2i", 0.1204, 0.6077, 0.6537], ["H", "2i", 0.1488, 0.5672, 0.8629], ["H", "2i", 0.212, 0.8915, 0.5445], ["H", "2i", 0.2252, 0.8817, 0.8289], ["H", "2i", 0.3307, 0.6423, 0.7346], ["H", "2i", 0.3423, 0.0494, 0.9026], ["H", "2i", 0.3711, 0.3723, 0.3832], ["H", "2i", 0.3602, 0.7768, 0.0991], ["H", "2i", 0.4464, 0.2652, 0.8168], ["Co", "1a", 0, 0, 0], ["Co", "1e", 0.5, 0.5, 0], ["C", "2i", 0.1901, 0.8785, 0.3527], ["C", "2i", 0.1994, 0.9688, 0.2444], ["C", "2i", 0.2269, 0.9632, 0.4652], ["C", "2i", 0.2698, 0.1526, 0.26], ["C", "2i", 0.2883, 0.2577, 0.1525], ["C", "2i", 0.2906, 0.1413, 0.4738], ["C", "2i", 0.3172, 0.2345, 0.3724], ["O", "2i", 0.0534, 0.6287, 0.4287], ["O", "2i", 0.1496, 0.8895, 0.142], ["O", "2i", 0.1503, 0.2325, 0.065], ["O", "2i", 0.1644, 0.6025, 0.2559], ["O", "2i", 0.1925, 0.6817, 0.7202], ["O", "2i", 0.1958, 0.5206, 0.9395], ["O", "2i", 0.2506, 0.9446, 0.9073], ["O", "2i", 0.2976, 0.1506, 0.6781], ["O", "2i", 0.4083, 0.3843, 0.5974], ["O", "2i", 0.4393, 0.3688, 0.1557], ["O", "2i", 0.5016, 0.7435, 0.0992]], "relaxed_in": "r²SCAN+U+rVV10 (U = 2.3 eV on Co)", "starting_structure": "a measured one from the Crystallography Open Database"}, "values": {"filled_shells": {"N 2p": {"electrons_per_atom": 1.8, "centre_eV": -8.41, "lower_mark_eV": -9.3, "upper_mark_eV": -6.9}, "H 1s": {"electrons_per_atom": 0.4, "centre_eV": -7.5, "lower_mark_eV": -9.0, "upper_mark_eV": -4.6}, "Co 3d": {"electrons_per_atom": 7.2, "centre_eV": -2.22, "lower_mark_eV": -5.4, "upper_mark_eV": -0.3}, "C 2p": {"electrons_per_atom": 2.4, "centre_eV": -5.65, "lower_mark_eV": -9.8, "upper_mark_eV": -1.6}, "O 2p": {"electrons_per_atom": 4.7, "centre_eV": -4.4, "lower_mark_eV": -8.6, "upper_mark_eV": -1.6}}, "shares_within_0.3_eV_of_the_valence_band_top_percent": {"Co 3d": 60, "O 2p": 29, "C 2p": 8, "the rest": 2}, "shares_within_0.3_eV_of_the_conduction_band_bottom_percent": {"O 2p": 45, "N 2p": 27, "C 2p": 24, "the rest": 3}, "shares_of_the_highest_filled_state_percent": {"Co 3d": 64, "O 2p": 22, "C 2p": 13, "N 2p": 1, "the rest": 1}, "shares_of_the_lowest_empty_state_percent": {"O 2p": 45, "N 2p": 27, "C 2p": 23, "Co 3d": 1, "the rest": 3}, "other_spins_edge_below_the_valence_band_top_eV": 0.11, "other_spins_edge_above_the_conduction_band_bottom_eV": 0.01, "top_and_bottom_have_opposite_spins": false}, "ground_state": {"method": "r²SCAN+U+rVV10", "program": "our DFT code", "energy_above_hull_meV_per_atom": 335, "magnetic_order": "ferromagnetic", "kind_of_order_is_decided_in_this_method": false}, "notes_on_the_results": {"notes": ["The remaining notes are on the crystal's structure and ground state.", "Its volume ends 5% smaller than in the measured structure from which it began. The calculation leaves out thermal and zero-point expansion.", "The magnetic order is undecided, since the lowest states are too close to rank with confidence.", "The electrons with a U may settle in several states, and this is the lowest that a search found in this cell."]}, "run_times": {"this_property": ["Our DFT code, r²SCAN+U+rVV10 single point with density of states (62 atoms, 48 k-points, 360-point k-mesh for the density of states, spin-polarised): 11 min on 16 vCPUs (Intel Xeon)."]}}